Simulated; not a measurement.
{"formula": "PtAuIn2", "space_group": "P-3m1", "property": "electric field gradients and quadrupole couplings", "method": {"name": "r²SCAN", "program": "dft", "known_error": "These runs use's own PAW data, which differ from the ground state's."}, "notes": ["The gradients are for atoms at rest. Vzz is the tensor's principal value of largest size. A coupling is the size of eQVzz/h, for the isotope's tabulated quadrupole moment Q (Stone, IAEA, INDC(NDS)-0833, 2021).", "Spin–orbit coupling is left out, which can move the gradients at and beside Pt, Au and In. In our tests it moved some heavy elements' by next to nothing, and Bi's in Bi₂Se₃ by over half.", "We haven't compared a gradient at Pt with measurement, so the known error doesn't cover it."], "caution": "Some of these results are doubtful; see the notes after them.", "structure": {"cell": {"a": 4.249, "c": 5.471}, "sites": [["Pt", "1a", 0, 0, 0], ["Au", "1b", 0, 0, 0.5], ["In", "2d", "1/3", "2/3", 0.2293]], "relaxed_in": "r²SCAN", "starting_structure": "a guess, made by putting other elements into another crystal's structure, and relaxing or resizing it with learned potentials"}, "values": {"sites": {"Pt": {"Vzz_1e21_V_per_m2": -25.6, "asymmetry": 0.0}, "Au": {"Vzz_1e21_V_per_m2": -38.8, "asymmetry": 0.0, "Vzz_axis": "along c (towards a neighbouring Pt)", "isotope": "197Au", "quadrupole_coupling_size_MHz": 513, "highest_NQR_line_MHz": 256}, "In": {"Vzz_1e21_V_per_m2": 10.1, "asymmetry": 0.0, "isotope": "115In", "quadrupole_coupling_size_MHz": 189, "highest_NQR_line_MHz": 31.5}}}, "ground_state": {"method": "r²SCAN", "program": "dft", "energy_above_hull_meV_per_atom": 0, "magnetic_order": "none"}, "notes_on_the_results": {"notes": ["By Löwdin's projections in the DFT code, Au's d orbitals hold 9.61 electrons, and dxy + dx²−y² − (dxz + dyz)/2 − dz² is +0.06, with z along the axis of Vzz. These counts move charge from anions to cations, so they compare only between sites with like neighbours, and to about 0.03 electron. A positive imbalance makes Vzz more positive, but uneven p orbitals, which aren't counted, often outweigh it.", "The gradient at Pt is what is left of large parts that cancel.", "The gradient at Au is less sure than the known error says. Those of linear gold(I) were 11 to 38% too small, and those of square-planar gold(III) up to 1.9 mm/s off, most of all where the measured one is near zero.", "At Pt and In, a coarser mesh of k-points may change the gradient by up to a quarter, or by 0.04 × 10²¹ V/m² where it is small."]}, "run_times": {"this_property": ["r²SCAN single point with electric field gradients (4 atoms, 13,122 k-points): 43 s on 4 vCPUs (Intel Xeon).", "r²SCAN single point with electric field gradients on a coarser k-mesh as a check (4 atoms, 5,445 k-points): 43 s on 4 vCPUs (Intel Xeon).", "r²SCAN single point (4 atoms, 2,916 k-points): 29 s on 4 vCPUs (AMD EPYC).", "Together these used 7.7 vCPU-minutes."]}}